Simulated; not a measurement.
{"formula": "C10H12FNO3", "space_group": "P2_1", "property": "electric field gradients and quadrupole couplings", "method": {"name": "r²SCAN+rVV10", "program": "dft", "known_error": "In our tests on 74 crystals, 83 quadrupole couplings of various elements lay typically 10% from the measured ones, and within 25% four times in five, though small ones can be far off."}, "notes": ["The gradients are for atoms at rest. Vzz is the tensor's principal value of largest size. A coupling is the size of eQVzz/h, for the isotope's tabulated quadrupole moment Q (Stone, IAEA, INDC(NDS)-0833, 2021). A site's number counts its element's sites in the structure's order.", "Our tests had no ²H, and no ¹⁴N in a molecule. Where water or a CH₃, NH₃ or NH₄ group turns, a measured coupling is an average, and can be far smaller.", "The remaining notes are on the crystal's structure and ground state.", "In a crystal of molecules, the gap in r²SCAN+rVV10 was typically 35 to 45% narrower than by G₀W₀ in our tests."], "caution": "Some of these results are doubtful; see the notes after them.", "values": {"sites": {"C1": {"Vzz_1e21_V_per_m2": 3.22, "asymmetry": 0.16}, "C2": {"Vzz_1e21_V_per_m2": 2.44, "asymmetry": 0.16}, "C3": {"Vzz_1e21_V_per_m2": 2.85, "asymmetry": 0.3}, "C4": {"Vzz_1e21_V_per_m2": 3.04, "asymmetry": 0.09}, "C5": {"Vzz_1e21_V_per_m2": 1.07, "asymmetry": 0.81}, "C6": {"Vzz_1e21_V_per_m2": 2.23, "asymmetry": 0.19}, "C7": {"Vzz_1e21_V_per_m2": 2.26, "asymmetry": 0.21}, "C8": {"Vzz_1e21_V_per_m2": 3.53, "asymmetry": 0.31}, "C9": {"Vzz_1e21_V_per_m2": -4.52, "asymmetry": 0.79}, "C10": {"Vzz_1e21_V_per_m2": 3.83, "asymmetry": 0.24}, "H1": {"Vzz_1e21_V_per_m2": 2.56, "asymmetry": 0.05, "isotope": "2H", "quadrupole_coupling_size_MHz": 0.177, "highest_NQR_line_MHz": 0.135}, "H2": {"Vzz_1e21_V_per_m2": 2.88, "asymmetry": 0.08, "isotope": "2H", "quadrupole_coupling_size_MHz": 0.199, "highest_NQR_line_MHz": 0.153}, "H3": {"Vzz_1e21_V_per_m2": 2.9, "asymmetry": 0.03, "isotope": "2H", "quadrupole_coupling_size_MHz": 0.2, "highest_NQR_line_MHz": 0.152}, "H4": {"Vzz_1e21_V_per_m2": 2.86, "asymmetry": 0.05, "isotope": "2H", "quadrupole_coupling_size_MHz": 0.198, "highest_NQR_line_MHz": 0.151}, "H5": {"Vzz_1e21_V_per_m2": 2.7, "asymmetry": 0.04, "isotope": "2H", "quadrupole_coupling_size_MHz": 0.187, "highest_NQR_line_MHz": 0.142}, "H6": {"Vzz_1e21_V_per_m2": 1.92, "asymmetry": 0.04, "isotope": "2H", "quadrupole_coupling_size_MHz": 0.132, "highest_NQR_line_MHz": 0.101}, "H7": {"Vzz_1e21_V_per_m2": 2.95, "asymmetry": 0.18, "isotope": "2H", "quadrupole_coupling_size_MHz": 0.204, "highest_NQR_line_MHz": 0.162}, "H8": {"Vzz_1e21_V_per_m2": 3.07, "asymmetry": 0.05, "isotope": "2H", "quadrupole_coupling_size_MHz": 0.212, "highest_NQR_line_MHz": 0.162}, "H9": {"Vzz_1e21_V_per_m2": 2.8, "asymmetry": 0.05, "isotope": "2H", "quadrupole_coupling_size_MHz": 0.194, "highest_NQR_line_MHz": 0.148}, "H10": {"Vzz_1e21_V_per_m2": 2.72, "asymmetry": 0.04, "isotope": "2H", "quadrupole_coupling_size_MHz": 0.188, "highest_NQR_line_MHz": 0.143}, "H11": {"Vzz_1e21_V_per_m2": 2.87, "asymmetry": 0.06, "isotope": "2H", "quadrupole_coupling_size_MHz": 0.198, "highest_NQR_line_MHz": 0.152}, "H12": {"Vzz_1e21_V_per_m2": 2.58, "asymmetry": 0.08, "isotope": "2H", "quadrupole_coupling_size_MHz": 0.178, "highest_NQR_line_MHz": 0.137}, "O1": {"Vzz_1e21_V_per_m2": -15.9, "asymmetry": 0.99, "isotope": "17O", "quadrupole_coupling_size_MHz": 9.86, "highest_NQR_line_MHz": 2.61}, "O2": {"Vzz_1e21_V_per_m2": -12.6, "asymmetry": 0.51, "isotope": "17O", "quadrupole_coupling_size_MHz": 7.82, "highest_NQR_line_MHz": 2.24}, "O3": {"Vzz_1e21_V_per_m2": -12.4, "asymmetry": 0.55, "isotope": "17O", "quadrupole_coupling_size_MHz": 7.7, "highest_NQR_line_MHz": 2.19}, "N": {"Vzz_1e21_V_per_m2": 2.56, "asymmetry": 0.75, "Vzz_axis": "at 57° to the line to its nearest atom, an H", "isotope": "14N", "quadrupole_coupling_size_MHz": 1.27, "highest_NQR_line_MHz": 1.19}, "F": {"Vzz_1e21_V_per_m2": 27.4, "asymmetry": 0.17}}}, "structure": {"cell": {"a": 5.863, "b": 5.263, "c": 15.525, "beta": 91.91}, "sites": [["C", "2a", 0.0157, 0, 0.2832], ["C", "2a", 0.0595, 0.5064, 0.8781], ["C", "2a", 0.1, 0.3979, 0.7982], ["C", "2a", 0.1683, 0.4118, 0.9523], ["C", "2a", 0.2343, 0.8519, 0.3047], ["C", "2a", 0.2479, 0.1912, 0.7929], ["C", "2a", 0.3185, 0.2077, 0.948], ["C", "2a", 0.3444, 0.9113, 0.3931], ["C", "2a", 0.3544, 0.1029, 0.8678], ["C", "2a", 0.3778, 0.1953, 0.4091], ["H", "2a", 0.0604, 0.2005, 0.2726], ["H", "2a", 0.0544, 0.1683, 0.1181], ["H", "2a", 0.0375, 0.8498, 0.4515], ["H", "2a", 0.1387, 0.5001, 1.014], ["H", "2a", 0.2, 0.6473, 0.3017], ["H", "2a", 0.2249, 0.6027, 0.4634], ["H", "2a", 0.2546, 0.6041, 0.6514], ["H", "2a", 0.2591, 0.8714, 0.5216], ["H", "2a", 0.2856, 0.1045, 0.7316], ["H", "2a", 0.3582, 0.8925, 0.2556], ["H", "2a", 0.4074, 0.1335, 1.0048], ["H", "2a", 0.5106, 0.8183, 0.3975], ["O", "2a", 0.1282, 0.48, 0.6454], ["O", "2a", 0.2528, 0.2969, 0.4637], ["O", "2a", 0.4692, 0.8059, 0.6317], ["N", "2a", 0.2059, 0.8024, 0.4626], ["F", "2a", 0.4964, 0.4078, 0.1381]], "relaxed_in": "r²SCAN+rVV10", "starting_structure": "a measured one from the Crystallography Open Database"}, "ground_state": {"method": "r²SCAN+rVV10", "program": "dft", "energy_above_hull_meV_per_atom": 193, "magnetic_order": "none"}, "notes_on_the_results": {"notes": ["By Löwdin's projections, N's p orbital along the axis of Vzz holds 1.27 electrons, and the two across it 1.42 each on average. These counts move charge from anions to cations, so they compare only between sites with like neighbours, and to about 0.03 electron. In our tests an imbalance of under 0.2 electron followed the gradient poorly.", "Where the asymmetry is near 1, Vzz's sign and axis say little."]}, "run_times": {"this_property": ["r²SCAN+rVV10 single point with electric field gradients (54 atoms, 80 k-points): 26 s on 16 vCPUs (AMD EPYC).", "r²SCAN+rVV10 single point (54 atoms, 80 k-points): 40 s on 16 vCPUs (AMD EPYC).", "Together these used 18 vCPU-minutes."]}}